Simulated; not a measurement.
{"formula": "BaZrP2", "space_group": "R-3m", "property": "relaxed structure and formation energy", "method": {"name": "r²SCAN+rVV10", "program": "dft"}, "notes": ["A learned potential took the relaxation's first steps, and DFT finished it. No distortion of lower symmetry was looked for, except any that an order of spins or orbitals brings, so the crystal may be unstable against one.", "The hull is built from a list of measured and predicted phases of these elements, in the same method. Most of those were relaxed by a learned potential and then loosely by DFT, which in a few left the potential's cell as it was.", "In our tests the cohesive energies of 22 transition metals missed by 0.4 eV per atom on average, and a compound carries its elements' errors in proportion.", "The states at the Fermi level are averaged over about 0.1 eV.", "Our list of phases has no other structure of this formula, so none was compared."], "structure": {"cell": {"a": 3.975, "c": 21.683}, "sites": [["Ba", "3a", 0, 0, 0], ["Zr", "3b", 0, 0, 0.5], ["P", "6c", 0, 0, 0.2326]], "relaxed_in": "r²SCAN+rVV10", "before_relaxation": {"source": "a calculated one from the Alexandria database", "space_group": "R-3m", "cell": {"a": 4.001, "c": 21.73}, "sites": [["Ba", "3a", 0, 0, 0], ["Zr", "3b", 0, 0, 0.5], ["P", "6c", 0, 0, 0.2323]]}}, "values": {"formation_energy_eV_per_atom": -1.373, "energy_above_hull_meV_per_atom": 36, "cohesive_energy_eV_per_atom": 5.2, "band_gap_eV": 0.0, "states_at_fermi_level_per_eV_per_atom": 0.13, "unenhanced_sommerfeld_coefficient_mJ_per_K2_per_mol_of_atoms": 0.3, "density_g_per_cm3": 4.88, "volume_Å3_per_atom": 24.73, "magnetic_order": "none", "dimensions_of_bonding": 3, "is_polar": false, "nearest_neighbours_Å": {"Zr–P": 2.7, "Ba–P": 3.17}, "neighbours": {"Ba": "6 P at 3.17 Å [BaP₆ octahedron, angles 78 to 102°]", "Zr": "6 P at 2.70 Å [ZrP₆ octahedron, angles 85 to 95°]", "P": "3 Zr at 2.70 Å and 3 Ba at 3.17 Å"}, "shortest_distances_of_other_pairs_Å": {"Ba–Ba": 3.98, "Zr–Zr": 3.98}, "lowest_mixture_of_other_formulas": [{"formula": "ZrP", "space_group": "P6_3/mmc", "share_of_atoms": 0.5, "formation_energy_eV_per_atom": -1.574, "structure_is_from": "the Materials Project"}, {"formula": "Ba5P4", "space_group": "Cmce", "share_of_atoms": 0.281, "formation_energy_eV_per_atom": -1.291, "structure_is_from": "the Materials Project"}, {"formula": "Ba3P4", "space_group": "Fdd2", "share_of_atoms": 0.219, "formation_energy_eV_per_atom": -1.186, "structure_is_from": "the Materials Project"}], "energy_above_that_mixture_meV_per_atom": 36}, "notes_on_the_results": {"notes": ["Through its 6 P, Ba shares edges with 6 Ba and 6 Zr, and corners with 6 Zr. Through its 6 P, Zr shares edges with 6 Ba and 6 Zr, and corners with 6 Ba.", "The formation energy is relative to bcc Ba, ω-Zr (lower in r²SCAN+rVV10 than its usual form) and black P (measured enthalpies usually start from red P or else from white P, which lies higher).", "No moments survive from a start with parallel spins.", "Its electrons could fill whole bands, but these overlap the next by at least 0.70 eV."], "on_the_method": {"known_error": "On compounds with a large volume per atom in our tests, it missed measured formation enthalpies by 0.06 eV per atom and volumes by 1.7% on average. Its competing phases and elements may have used any of our builds. Put on one zero, their energies agreed within 0.13 meV per atom in nine of ten, but about one magnetic run in fifty ended in another state."}}, "run_times": {"relaxation_and_ground_state": ["The learned potential PET-MAD, first guess at the structure, which DFT may not use (4 atoms): 9 s on 4 vCPUs (AMD EPYC).", "r²SCAN+rVV10 single point, 3 runs (4 atoms): from 6 s (392 k-points, light settings) to 8 s (392 k-points, spin-polarised, light settings) on 4 vCPUs (AMD EPYC), summing to 21 s.", "r²SCAN+rVV10 relaxation (4 atoms, 400 k-points, 5 steps): 12 s on 4 vCPUs (AMD EPYC).", "r²SCAN+rVV10 relaxation (4 atoms, 2,646 k-points, 3 steps): 11 s on 16 vCPUs (AMD EPYC).", "r²SCAN+rVV10 single point with band energies (4 atoms, 500 k-points, bands at 276 k-points): 12 s on 4 vCPUs (AMD EPYC).", "Together these used 6.5 vCPU-minutes."]}}